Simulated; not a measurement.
{"formula": "Ge4Se3S", "space_group": "P-1", "property": "a dopant's or impurity's charge states, levels and formation energy", "of": {"defect": "interstitial Au"}, "series": ["Guests between the atoms in Ge4Se3S (P-1)", "Au between the atoms in different crystals"], "results": {"r²SCAN+rVV10": {"method": {"name": "r²SCAN+rVV10 supercell at one k-point, searched from several starting structures in PBEsol, with more supplied afterwards, corrected for its size, and set against HSE06's band edges, with the energies of the states that are stable or nearly so from a larger supercell of 144 atoms at four k-points", "program": "VASP 6.6.1 for the supercells and the alignment of the band edges, and our DFT code for the host's permittivities, gap in HSE06 and competing phases, with our own scripts for the search, the relaxations and the size correction", "known_error": "As it's run here, against 10 measured levels of interstitials (all in Si or Ge), this method was 0.08 eV off on average, or 7% of the gap (18% at worst), where guessing mid-gap is 27% off. Any that it didn't find in the gap (2) count as at its edge. That passed our mark. As it's run here, against 33 measured levels of 4d and 5d metals on a site (21 in Si or Ge), this method was 0.18 eV off on average, or 14% of the gap (35% at worst), and mostly too high, where guessing mid-gap is 26% off. Any that it didn't find in the gap (5) count as at its edge. That passed our mark. The tests of the method as it's run here weren't blind: the calculation, and our rules for which values count, were refined after results on those cases had been seen, though nothing was fitted to them. Formation energies were checked only for 8 interstitial 3d metals in Si, and were 0.43 eV (16%) from measured ones on average, and mostly too low.", "formation_energies": "They are VASP's, all raised by 0.03 eV, which is our DFT code's difference from it on single points at a charge of +1, each with its own elements. That is because VASP's PAW files here are lighter."}, "values": {"host_band_gap_in_HSE06_eV": 1.46, "stable_charges": [1, -1], "further_charges_may_be_stable": true, "transition_levels": [{"charges": "+1/-1", "below_conduction_band_eV": 0.51}], "formation_energy_with_fermi_level_at_valence_band_top_eV": {"+2": 0.77, "+1": 0.62, "-1": 2.52}, "formation_energy_with_fermi_level_in_mid_gap_eV": 1.35, "growth_for_these_energies": {"favours_the_defect": "most", "chemical_potentials_from_elements_at_0_K_eV": {"Au": 0.0}, "in_equilibrium_with": ["elemental Au"]}}, "bader_charges": {"method": "Bader's partition of r²SCAN+rVV10's density in our DFT code, on VASP's structures and spins, in units of e. They are usually much smaller than formal charges.", "by_the_cell's_charge": {"+1": {"guest": -0.24, "nearest_neighbours": [{"element": "Ge", "count": 3, "mean_charge": 0.85, "in_the_perfect_crystal": 0.74}, {"element": "Se", "count": 2, "mean_charge": -0.61, "in_the_perfect_crystal": -0.68}]}, "−1": {"guest": -0.19, "nearest_neighbours": [{"element": "Ge", "count": 2, "mean_charge": 0.67, "in_the_perfect_crystal": 0.74}, {"element": "Se", "count": 1, "mean_charge": -0.6, "in_the_perfect_crystal": -0.68}]}}}, "second_code": {"method": "Our DFT code repeated the stable states in r²SCAN+rVV10 as single points on VASP's structures and spins, with its own PAW files and its own energies of the elements. It then searched each for a lower electronic state, with the spin free and the atoms held. The structures, the band edges, any change in a larger supercell and any hydrogen-like estimate are taken from the first calculation, so those aren't checked.", "levels_above_valence_band": {"(+1/−1)": {"dft_eV": 0.96, "difference_as_percent_of_the_gap": 0.8}}, "formation_energy_from_the_elements_in_mid_gap": {"VASP_eV": 1.32, "dft_eV": 1.35, "difference_as_percent": 2.3}, "search_by_charge": {"+1": "It found no state more than 0.05 eV lower.", "−1": "It found no state more than 0.05 eV lower."}}}, "HSE06": {"method": {"name": "HSE06 supercell at one k-point, with the atoms relaxed from where r²SCAN+rVV10 left them after a search in PBEsol, and from the structures that were supplied afterwards, and corrected for its size, with r²SCAN+rVV10's changes of energy in a larger supercell of 144 atoms at four k-points", "program": "Our DFT code, after the semilocal runs in VASP 6.6.1, with our own scripts for the search, the relaxations and the size correction", "known_error": "As it's run here, against 9 measured levels of interstitials (all in Si or Ge), this method was 0.13 eV off on average, or 12% of the gap (28% at worst), where guessing mid-gap is 26% off. Any that it didn't find in the gap (2) count as at its edge. That missed our pass mark, since it lacked over a fifth of the levels. It gave no value for 1 more. As it's run here, against 33 measured levels of 4d and 5d metals on a site (21 in Si or Ge), this method was 0.12 eV off on average, or 10% of the gap (32% at worst), and mostly too high, where guessing mid-gap is 26% off. Any that it didn't find in the gap (6) count as at its edge. That passed our mark. The tests of the method as it's run here weren't blind: the calculation, and our rules for which values count, were refined after results on those cases had been seen, though nothing was fitted to them."}, "values": {"host_band_gap_eV": 1.46, "stable_charges": [1, -1], "further_charges_may_be_stable": true, "transition_levels": [{"charges": "+1/-1", "above_valence_band_eV": 1.01, "below_conduction_band_eV": 0.45}]}}, "DD-RSH-CAM": {"method": {"name": "DD-RSH-CAM supercell at one k-point, with the atoms relaxed from where r²SCAN+rVV10 left them after a search in PBEsol, and from the structures that were supplied afterwards, and corrected for its size, with r²SCAN+rVV10's changes of energy in a larger supercell of 144 atoms at four k-points", "program": "Our DFT code, after the semilocal runs in VASP 6.6.1, with our own scripts for the search, the relaxations and the size correction", "known_error": "As it's run here, against 9 measured levels of interstitials (all in Si or Ge), this method was 0.23 eV off on average, or 20% of the gap (54% at worst), and mostly too high, where guessing mid-gap is 26% off. Any that it didn't find in the gap (2) count as at its edge. That missed our pass mark, since it lacked over a fifth of the levels. It gave no value for 1 more. As it's run here, against 31 measured levels of 4d and 5d metals on a site (21 in Si or Ge), this method was 0.17 eV off on average, or 13% of the gap (32% at worst), and mostly too high, where guessing mid-gap is 25% off. Any that it didn't find in the gap (6) count as at its edge. That passed our mark. It gave no value for 2 more. The tests of the method as it's run here weren't blind: the calculation, and our rules for which values count, were refined after results on those cases had been seen, though nothing was fitted to them."}, "values": {"host_band_gap_eV": 1.41, "stable_charges": [1, -1], "further_charges_may_be_stable": true, "transition_levels": [{"charges": "+1/-1", "above_valence_band_eV": 0.99, "below_conduction_band_eV": 0.42}]}}}, "formation_energy_from_the_elements_in_mid_gap": {"about": "The guest comes from its element at 0 K, and any atom that it replaces returns to its own, so no compound limits their chemical potentials. The Fermi level is in the middle of HSE06's gap, and each method has its own lowest charge there. The elements have r²SCAN's structures and magnetic orders in each method, but for weak moments and moves worth under 0.05 eV, and any change that r²SCAN found in a larger supercell is added in each. Unless it's noted otherwise, the r²SCAN and rev-vdW-DF2 values are VASP's, shifted by our DFT code's difference from it on single points in r²SCAN. The HSE06 value comes from the same code and supercells as its levels, with no dispersion forces. The rev-vdW-DF2 value comes from single points in VASP on r²SCAN's structures and spins, at each charge within 0.5 eV of the lowest in r²SCAN. HSE06's and rev-vdW-DF2's formation energies haven't been checked against measurements.", "r²SCAN+rVV10": {"program": "VASP, shifted towards our DFT code", "charge": 1, "energy_eV": 1.35}, "HSE06": {"program": "our DFT code", "charge": 1, "energy_eV": 1.27, "by_charge_with_fermi_level_at_valence_band_top_eV": {"+1": 0.54, "−1": 2.56}}, "rev-vdW-DF2": {"program": "VASP, shifted towards our DFT code", "charge": 1, "energy_eV": 1.45}, "agreement": {"on_the_sign": "they agree", "spread_eV": 0.18, "spread_as_percent_of_the_mean_size": 13}}, "explaining_quantities": {"about": "These are for the first supercell, and the charges that came out stable, except those whose energy is only an estimate. Each functional relaxes from the last one's structure, and stops once it's predicted to gain under 8 meV more (16 in r²SCAN, after its first step), so distances may be a few hundredths of an Å off its own minimum, or still the last one's. One k-point can split bonds that should be equal, by as much as 6% for a soft centre in a narrow gap, and so a splitting of that size doesn't show a real distortion. A guest's move off its site may be false too. Orbitals are Kohn–Sham ones at the supercell's one k-point, which misses the band edges, and count from that functional's own valence-band top with no correction for the cell's charge, so they aren't transition levels. The nearest atoms needn't all be bonded.", "host_band_edges_on_r²SCAN+rVV10's_structure_with_the_mean_potentials_aligned": {"r²SCAN+rVV10": {"valence_band_top_eV": 0.0, "conduction_band_bottom_eV": 1.1}, "HSE06": {"valence_band_top_eV": -0.16, "conduction_band_bottom_eV": 1.3}}, "host_static_permittivity_in_r²SCAN_principal_values": [17.0, 17.6, 21.9], "r²SCAN+rVV10": {"moments_and_shares": "within VASP's atomic spheres", "by_charge": {"+1": {"nearest_atoms_Å": {"Ge": [2.37, 2.51, 2.75], "Se": [2.51, 2.85]}, "largest_move_of_a_host_atom_Å": 0.62, "the_cell's_moment_μB": 0, "highest_filled_orbital": {"eV": 0.0, "percent_on_the_guest": 11}, "lowest_empty_orbital": {"eV": 1.12, "percent_on_the_guest": 5}}, "-1": {"nearest_atoms_Å": {"Ge": [2.37, 2.79], "Se": [2.5, 2.96]}, "largest_move_of_a_host_atom_Å": 2.28, "the_cell's_moment_μB": 0, "highest_filled_orbital": {"eV": 0.01, "percent_on_the_guest": 6}, "lowest_empty_orbital": {"eV": 1.2, "percent_on_the_guest": 2}}}}, "HSE06": {"moments_and_shares": "Hirshfeld's and Voronoi's, in our DFT code", "by_charge": {"+1": {"nearest_atoms_Å": {"Ge": [2.4, 2.54, 2.79], "Se": [2.51, 2.86]}, "largest_move_of_a_host_atom_Å": 0.64, "the_cell's_moment_μB": 0, "highest_filled_orbital": {"eV": 0.01, "percent_on_the_guest": 8}, "lowest_empty_orbital": {"eV": 1.51, "percent_on_the_guest": 3}}, "-1": {"nearest_atoms_Å": {"Ge": [2.4, 2.86], "Se": [2.49, 2.96]}, "largest_move_of_a_host_atom_Å": 2.29, "the_cell's_moment_μB": 0, "highest_filled_orbital": {"eV": 0.02, "percent_on_the_guest": 4}, "lowest_empty_orbital": {"eV": 1.58, "percent_on_the_guest": 1}}}}, "DD-RSH-CAM": {"moments_and_shares": "Hirshfeld's and Voronoi's, in our DFT code", "by_charge": {"+1": {"nearest_atoms_Å": {"Ge": [2.39, 2.53, 2.79], "Se": [2.53, 2.85]}, "largest_move_of_a_host_atom_Å": 0.64, "the_cell's_moment_μB": 0, "highest_filled_orbital": {"eV": 0.0, "percent_on_the_guest": 7}, "lowest_empty_orbital": {"eV": 1.47, "percent_on_the_guest": 2}}, "-1": {"nearest_atoms_Å": {"Ge": [2.41, 2.87], "Se": [2.5, 2.98]}, "largest_move_of_a_host_atom_Å": 2.29, "the_cell's_moment_μB": 0, "highest_filled_orbital": {"eV": 0.03, "percent_on_the_guest": 4}, "lowest_empty_orbital": {"eV": 1.53, "percent_on_the_guest": 1}}}}}, "structure": {"host": {"relaxed_in": "r²SCAN+rVV10", "relaxed_by": "our DFT code", "cell": {"a": 5.879, "b": 5.879, "c": 11.485, "alpha": 101.76, "beta": 102.22, "gamma": 100.71}, "sites": [["Ge", "2i", 0.1277, 0.246, 0.1248], ["Ge", "2i", 0.2418, 0.616, 0.6208], ["Ge", "2i", 0.2437, 0.8702, 0.3798], ["Ge", "2i", 0.3627, 0.2547, 0.8678], ["Se", "2i", 0.2075, 0.697, 0.1512], ["Se", "2i", 0.2975, 0.8064, 0.8498], ["Se", "2i", 0.3033, 0.2989, 0.3545], ["S", "2i", 0.1889, 0.2112, 0.6502]], "starting_structure": "an ordered model of a disordered alloy, made by putting other elements into a structure from the Materials Project or the Crystallography Open Database and relaxing it with the learned potential PET-OMat"}, "defect_in_r²SCAN+rVV10": {"supercell_vectors_Å": [[-11.759, 0.017, -0.021], [3.539, -2.952, -10.849], [-3.71, -11.548, 0.007]], "the_16_nearest_atoms_from_the_guest_by_charge_Å": {"+1": [["Ge", -1.07, 1.23, -1.71], ["Se", 1.71, -0.6, 1.73], ["Ge", -1.82, -1.1, 1.34], ["Ge", 1.44, 1.95, 1.3], ["Se", 0.27, -2.23, -1.75], ["S", 2.67, 0.66, -1.76], ["Ge", 2.78, -1.76, -1.44], ["S", -2.23, 2.36, 1.56], ["Ge", -3.19, -1.67, -1.41], ["S", -3.33, 0.75, -1.85], ["S", -1.34, -3.44, 1.6], ["Se", -0.34, 0.7, -3.99], ["Se", -1.6, -0.54, 3.79], ["Se", -0.95, 3.66, -1.74], ["Se", 0.77, 2.28, 3.75], ["Ge", 1.63, 4.02, -1.4]], "-1": [["Ge", 0.09, -2.14, 1.01], ["Se", -0.35, 2.39, -0.65], ["Ge", 1.84, 0.41, 2.06], ["Se", 0.16, -0.68, -2.87], ["S", -2.97, -0.7, -0.71], ["S", -1.85, 0.8, 2.62], ["S", 3.24, -0.82, -0.76], ["Ge", 2.13, 2.66, -0.39], ["Se", 2.05, -2.11, 2.45], ["Se", 0.8, -3.67, -0.79], ["Ge", -0.76, 2.5, -3.15], ["Ge", -2.8, -2.99, -0.5], ["Ge", 2.65, -0.45, -3.14], ["Ge", -1.8, 3.17, 2.25], ["Ge", -1.69, -3.25, 2.3], ["Se", 0.73, 3.43, 2.55]]}}}, "notes": {"on all the methods": ["Charges from +3 to −1 were calculated, in a supercell of 64 atoms whose images lie 11.8 Å apart. There, at one mean-value k-point, away from Γ, VASP relaxed 119 defect structures with PBEsol, and then, with r²SCAN+rVV10, the best at each charge that the defect held. A relaxation stops, often at its first step in the second functional, once it is predicted to gain under 4 meV more in the first or 8 meV in the second (16 after its first step), and that gain is counted. One that runs out of steps may have up to 50 meV left. The size correction (after Kumagai and Oba) uses a static permittivity of 17 to 22 by axis. Of the structures in PBEsol, 72 began from random places, at charges of +3, +2 and +1, and 21 of these came to no usable end. An earlier best structure at each such charge was also relaxed further in PBEsol, towards a tolerance of 0.2 meV. Where PBEsol left other forms near the best there, the lowest few were relaxed in r²SCAN+rVV10 too. Last, one in PBEsol began from the best structure of a nearby charge. That stage, with its finds carried to nearby charges, lowered the first supercell's own state by 0.15 eV at +3, 0.07 eV at +2 and 0.08 eV at +1. After all that, one more structure was supplied, since other runs of ours suggested a lower state or a further stable charge. At −1 there was one that we had reached by relaxations, at this charge or others, from a starting structure with the guest in a host atom's place and that atom beside it. That one was relaxed in r²SCAN+rVV10 in the first supercell and, if it was sound there, in the larger one, which decides. At −1 it gave the only state that the defect holds by itself in r²SCAN+rVV10. This study's search in PBEsol hadn't reached −1. Each form that we had reached so was also tried in PBEsol at any nearby charge where it seemed promising, and only the best were supplied.", "But for what was supplied, only its likeliest places and some random ones were calculated, so a lower one may have been missed.", "A guest that takes a host atom's site, and leaves that atom between the others, can count as this defect too, but the search often misses such forms. The values aren't compared with those of the two as separate defects, which may cost less.", "At a charge of −1 it has in effect taken one Ge's site in the first supercell, so the atom without a site is the host's.", "Only the nearest neighbours are listed, so longer bonds may be left out.", "Every value leaves out spin–orbit coupling, which in r²SCAN+rVV10 hardly changes the host's gap. It is strong in the 5d shell of Au, so any level or spin that involves that shell is less sure.", "The host was relaxed with its symmetry kept. On a coarser k-mesh that both codes took, VASP's gap with the supercell's PAW files differs from our DFT code's in HSE06 by −0.006 eV (−0.4%), and in DD-RSH-CAM by +0.026 eV (+1.8%).", "DD-RSH-CAM's share of exact exchange comes from the electronic permittivity in r²SCAN, and wasn't made self-consistent. Fitted to the screening in the random-phase approximation on r²SCAN's bands, its inverse range is 1.24 Å⁻¹.", "The search can still miss a lower structure. In 91 settled defects of a random sample, twelve further random starting structures at each charge that they held lowered the least energy at some Fermi level by over 0.1 eV in 11, in r²SCAN's first supercell. The median of those falls was 0.4 eV (17% of the gap), and the largest 1.9 eV. Counting unstable charges too, 27 of 424 states fell by over 0.1 eV. This record's search had one more round than was tested there, and how often that still misses a structure wasn't measured.", "At a charge of +3, +2 and +1, the search's last stage replaced its earlier state, for a gain of under 0.5 eV. That earlier state could still be the lower in a larger supercell or a hybrid.", "To scale any error here, 0.1 eV is 6.9% of this crystal's gap in HSE06. The tests and other runs of ours that the methods' notes cite mostly used earlier builds of the programs."], "on r²SCAN+rVV10": ["Aligned by the mean electrostatic potential, HSE06's valence-band top lies 0.16 eV below r²SCAN+rVV10's, and its conduction-band bottom 0.19 eV above r²SCAN+rVV10's, whose gap is 1.10 eV with the supercell's settings. Unless it is said below, a deep level stays put while those edges move, so its depth changes by that edge's shift.", "With r²SCAN+rVV10, VASP also relaxed the states that are stable or nearly so in a larger supercell, of 144 atoms whose images lie 15.6 Å apart, and corrected them likewise. That changed their energies by +0.02 eV at +2, 0.00 eV at +1 and +0.05 eV at −1. In that cell they and the perfect crystal were last relaxed with four k-points in place of one, which by itself changed their energies by up to 0.02 eV, except that a state with a trapped or a widely spread carrier kept one, and takes that change from a state without it. The results include those changes, while the structures are the first cell's. Any other charge takes the change of the nearest one that was repeated. Counting from the valence-band top, the first cell alone gave (+1/−1) at 0.93 eV.", "The level (+1/−1) takes more than one electron at once (negative U), and there the charge 0 lies 0.49 eV higher by a hydrogen-like estimate.", "At a charge of +1, it has 3 Ge at 2.37 to 2.75 Å and 2 Se at 2.51 to 2.85 Å. At a charge of −1, it has 2 Ge at 2.37 to 2.79 Å and 1 Se at 2.50 Å, and one Ge atom has moved 2.3 Å away from it.", "At a charge of +3 it or the atoms near it can rearrange, but the best such structure that was found misses being stable by 0.33 eV where it comes nearest: it has 2 Ge at 2.39 to 2.48 Å and 2 Se at 2.50 to 2.59 Å, and one Ge atom has moved 1.4 Å away from it.", "Where Au has a partly filled d or f shell, its levels are less sure, since r²SCAN misplaces such a shell. The study stops at a charge of −1, though the defect may have room for more electrons. So a level may be missing, and the formation energy too high where the Fermi level is high.", "At a charge of +2, where it isn't stable, the last carriers may be the band's own, which only so small a cell holds near the defect.", "The chemical potentials rest on energies at 0 K in r²SCAN+rVV10, by our DFT code, of the elements, the host and any competing phases, each relaxed within its symmetry and searched for lower magnetic states in small cells. Those phases were picked from lists of known and predicted crystals by earlier calculations and learned potentials' estimates, so one may have been missed. Unmeasured cells that seem to be only the host with a little of the guest weren't counted."], "on HSE06": ["Our DFT code then relaxed the perfect cell and four of the defect's structures in HSE06, on the same lattice but without dispersion forces. The perfect cell's atoms moved by up to 0.02 Å, which gained 0.02 eV, and the defect's structures were given the same moves beforehand. The valence-band top and the gap of 1.47 eV are HSE06's by our DFT code for the crystal's own cell, whose atoms were relaxed likewise, but on a k-mesh and with its symmetry kept. That widened the gap by 0.01 eV.", "At each structure's end our DFT code searched for a lower electronic state, with the net spin free. The atoms were held in that search, so it can miss a state that is lower only once they have moved. For the states that count it found none more than 0.03 eV lower.", "Last, this hybrid relaxed the defect straight from each supplied structure. At −1 that gave the state that counts, whose gain on relaxing is from there.", "With r²SCAN+rVV10, VASP also relaxed the states that are stable or nearly so in a larger supercell, of 144 atoms whose images lie 15.6 Å apart, and corrected them likewise. That changed their energies by +0.02 eV at +2, 0.00 eV at +1 and +0.05 eV at −1. In that cell they and the perfect crystal were last relaxed with four k-points in place of one, which by itself changed their energies by up to 0.02 eV, except that a state with a trapped or a widely spread carrier kept one, and takes that change from a state without it. HSE06 wasn't run in that cell, and its energies at those charges are given the same changes. Any other charge takes the change of the nearest one that was repeated.", "As the Fermi level rises through the gap, the defect's charge goes from +1 to −1. (+1/−1) lies 1.01 eV above the valence-band top and 0.45 eV below the conduction-band bottom. It takes more than one electron at once (negative U), and there the charge 0 lies 0.44 eV higher by a hydrogen-like estimate.", "Counting from the valence-band top, the study from r²SCAN+rVV10's energies, in HSE06's gap of 1.46 eV on r²SCAN's structure, has (+1/−1) at 0.95 eV.", "At a charge of +1, it has 3 Ge at 2.40 to 2.79 Å and 2 Se at 2.51 to 2.86 Å. At a charge of −1, it has 2 Ge at 2.40 to 2.86 Å and 1 Se at 2.49 Å, and one Ge atom has moved 2.3 Å away from it.", "At a charge of +3 it can rearrange, but the best such structure that was found misses being stable by 0.24 eV where it comes nearest: it has 2 Ge at 2.39 to 2.49 Å and 2 Se at 2.50 to 2.55 Å, and one Ge atom has moved 1.4 Å away from it.", "The defect's own relaxation in HSE06 gained 0.02 eV at +3, 0.05 eV at +2, 0.05 eV at +1 and 0.03 eV at −1.", "Where Au has a partly filled d or f shell, its levels are less sure, since its starting structures and spins come mostly from semilocal functionals, and a hybrid too can misplace such a shell. The study stops at a charge of −1, though the defect may have room for more electrons. So a level may be missing where the Fermi level is high."], "on DD-RSH-CAM": ["Our DFT code then relaxed the perfect cell and four of the defect's structures in DD-RSH-CAM, on the same lattice but without dispersion forces. The perfect cell's atoms moved by up to 0.02 Å, which gained 0.01 eV, and the defect's structures were given the same moves beforehand. The valence-band top and the gap of 1.41 eV are DD-RSH-CAM's by our DFT code for the crystal's own cell, whose atoms were relaxed likewise, but on a k-mesh and with its symmetry kept. That hardly changed the gap. DD-RSH-CAM's share of exact exchange falls from 100% at short range to 8% at long range, which is the inverse of the crystal's electronic permittivity, and is half way between at 0.4 Å.", "At each structure's end our DFT code searched for a lower electronic state, with the net spin free. The atoms were held in that search, so it can miss a state that is lower only once they have moved. For the states that count it found none more than 0.03 eV lower.", "Last, this hybrid relaxed the defect straight from each supplied structure. At −1 that gave the state that counts, whose gain on relaxing is from there.", "With r²SCAN+rVV10, VASP also relaxed the states that are stable or nearly so in a larger supercell, of 144 atoms whose images lie 15.6 Å apart, and corrected them likewise. That changed their energies by +0.02 eV at +2, 0.00 eV at +1 and +0.05 eV at −1. In that cell they and the perfect crystal were last relaxed with four k-points in place of one, which by itself changed their energies by up to 0.02 eV, except that a state with a trapped or a widely spread carrier kept one, and takes that change from a state without it. DD-RSH-CAM wasn't run in that cell, and its energies at those charges are given the same changes. Any other charge takes the change of the nearest one that was repeated.", "As the Fermi level rises through the gap, the defect's charge goes from +1 to −1. (+1/−1) lies 0.99 eV above the valence-band top and 0.42 eV below the conduction-band bottom. It takes more than one electron at once (negative U), and there the charge 0 lies 0.41 eV higher by a hydrogen-like estimate.", "Counting from the valence-band top, the study from r²SCAN+rVV10's energies, in HSE06's gap of 1.5 eV, has (+1/−1) at 0.95 eV. That puts (+1/−1) 0.50 eV below HSE06's conduction-band bottom.", "At a charge of +1, it has 3 Ge at 2.39 to 2.79 Å and 2 Se at 2.53 to 2.85 Å. At a charge of −1, it has 2 Ge at 2.41 to 2.87 Å and 1 Se at 2.50 Å, and one Ge atom has moved 2.3 Å away from it.", "At a charge of +3 it can rearrange, but the best such structure that was found misses being stable by 0.30 eV where it comes nearest: it has 2 Ge at 2.40 to 2.50 Å and 2 Se at 2.51 to 2.57 Å, and one Ge atom has moved 1.4 Å away from it.", "The defect's own relaxation in DD-RSH-CAM gained 0.02 eV at +3, 0.05 eV at +2, 0.06 eV at +1 and 0.04 eV at −1.", "Where Au has a partly filled d or f shell, its levels are less sure, since its starting structures and spins come mostly from semilocal functionals, and a hybrid too can misplace such a shell. The study stops at a charge of −1, though the defect may have room for more electrons. So a level may be missing where the Fermi level is high."]}, "run_times": ["HSE06 single point, with a search for lower states, in our DFT code (64 atoms): 949 s on 8 vCPUs (Intel Xeon).", "HSE06 relaxation, with a search for lower states, in our DFT code, 4 runs (64 to 65 atoms): 195 to 633 s each on 8 vCPUs (AMD EPYC, Intel Xeon).", "HSE06 band edges of the host in our DFT code, 2 runs (16 atoms): 47 to 88 s each on 16 vCPUs (Intel Xeon).", "HSE06 relaxation of the host's own cell in our DFT code (16 atoms): 236 s on 8 vCPUs (Intel Xeon).", "DD-RSH-CAM single point, with a search for lower states, in our DFT code (64 atoms): 412 s on 8 vCPUs (AMD EPYC).", "DD-RSH-CAM relaxation, with a search for lower states, in our DFT code, 4 runs (64 to 65 atoms): 579 to 1,493 s each on 8 vCPUs (AMD EPYC, Intel Xeon).", "DD-RSH-CAM band edges of the host in our DFT code, 2 runs (16 atoms): 44 to 118 s each on 16 vCPUs (Intel Xeon).", "DD-RSH-CAM relaxation of the host's own cell in our DFT code (16 atoms): 495 s on 8 vCPUs (Intel Xeon).", "HSE06 relaxation, with a search for lower states, in our DFT code (65 atoms): 17 s on one H100.", "DD-RSH-CAM relaxation, with a search for lower states, in our DFT code (65 atoms): 27 s on one H100.", "HSE06 single point of a reference in our DFT code (1 atoms): 9 s on 8 vCPUs (AMD EPYC).", "r²SCAN+rVV10 single point, with a search for lower states, in our DFT code, 3 runs (64 to 65 atoms): 63 to 227 s each on 8 vCPUs (AMD EPYC, AMD EPYC 9755, Intel Xeon).", "r²SCAN+rVV10 single point of a reference in our DFT code (1 atoms): 4 s on 8 vCPUs (AMD EPYC)."]}